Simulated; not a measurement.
{"formula": "Rb4MgAs2", "space_group": "R-3m", "property": "electric field gradients and quadrupole couplings", "method": {"name": "r²SCAN+rVV10", "program": "dft", "known_error": "In our tests on 74 crystals, 83 quadrupole couplings of various elements lay typically 10% from the measured ones, and within 25% four times in five, though small ones can be far off."}, "notes": ["The gradients are for atoms at rest. Vzz is the tensor's principal value of largest size. A coupling is the size of eQVzz/h, for the isotope's tabulated quadrupole moment Q (Stone, IAEA, INDC(NDS)-0833, 2021). A site's number counts its element's sites in the structure's order."], "caution": "The crystal's structure or ground state is in some doubt; see the notes after the results.", "values": {"sites": {"Rb1": {"Vzz_1e21_V_per_m2": -0.64, "asymmetry": 0.0, "isotope": "87Rb", "quadrupole_coupling_size_MHz": 2.07, "highest_NQR_line_MHz": 1.04}, "Rb2": {"Vzz_1e21_V_per_m2": 7.77, "asymmetry": 0.0, "isotope": "87Rb", "quadrupole_coupling_size_MHz": 25.1, "highest_NQR_line_MHz": 12.5}, "Mg": {"Vzz_1e21_V_per_m2": -5.61, "asymmetry": 0.0, "isotope": "25Mg", "quadrupole_coupling_size_MHz": 27.0, "highest_NQR_line_MHz": 8.1}, "As": {"Vzz_1e21_V_per_m2": 3.3, "asymmetry": 0.0, "Vzz_axis": "along c (towards a neighbouring Mg)", "isotope": "75As", "quadrupole_coupling_size_MHz": 24.8, "highest_NQR_line_MHz": 12.4}}}, "structure": {"cell": {"a": 6.062, "c": 28.176}, "sites": [["Rb", "6c", 0, 0, 0.2094], ["Rb", "6c", 0, 0, 0.394], ["Mg", "3a", 0, 0, 0], ["As", "6c", 0, 0, 0.0871]], "relaxed_in": "r²SCAN+rVV10", "starting_structure": "a calculated one from the Alexandria database"}, "ground_state": {"method": "r²SCAN+rVV10", "program": "dft", "energy_above_hull_meV_per_atom": 78, "magnetic_order": "none"}, "notes_on_the_results": {"notes": ["By Löwdin's projections, As's p orbital along the axis of Vzz holds 1.52 electrons, and the two across it 1.63 each on average. These counts move charge from anions to cations, so they compare only between sites with like neighbours, and to about 0.03 electron. In our tests an imbalance of under 0.2 electron followed the gradient poorly.", "The remaining notes are on the crystal's structure and ground state.", "At its size, the gap in r²SCAN+rVV10 is typically 20 to 40% too narrow, by our tests, and can be under half the real one."]}, "run_times": {"this_property": ["r²SCAN+rVV10 single point with electric field gradients (7 atoms, 196 k-points): 29 s on 4 vCPUs (Intel Xeon).", "r²SCAN+rVV10 single point (7 atoms, 196 k-points): 27 s on 4 vCPUs (Intel Xeon).", "Together these used 3.7 vCPU-minutes."]}}